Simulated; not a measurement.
{"formula": "Rb3Tl2InCl6", "space_group": "C2/m", "property": "Bader charges", "method": {"name": "r²SCAN+rVV10, with Bader's analysis of the density", "program": "our DFT code", "known_error": "In our tests on over 100 crystals, our DFT code's and VASP's mean charges of an element differed by 0.01 e in the median, and by about 0.3 e at most, in perchlorates, where our DFT code's match a calculation with all the electrons."}, "notes": ["A Bader charge is not an oxidation state: in a salt it's usually smaller, and in an alloy it also counts how the atoms share the space.", "Our own script averages the atoms' charges, and gives any maximum of the density on a bond between two like atoms of a non-metal or metalloid to those atoms.", "The values leave out spin–orbit coupling.", "The remaining notes are on the crystal's structure and ground state.", "Without spin–orbit coupling, the gap in r²SCAN+rVV10 of a halide of Tl or Pb is typically about 10% too narrow.", "With spin–orbit coupling a gap in r²SCAN+rVV10 is usually too narrow, so it needn't be nearer the real one than the gap without."], "values": {"mean_charges_e": {"Rb": 0.85, "Tl": 0.73, "In": 0.78, "Cl": -0.8}, "mean_basin_volumes_Å3": {"Rb": 28.3, "Tl": 33.1, "In": 32.2, "Cl": 36.2}}, "structure": {"cell": {"a": 19.867, "b": 4.569, "c": 9.11, "beta": 103.04}, "sites": [["Rb", "2a", 0, 0, 0], ["Rb", "4i", 0.3334, 0, 0.666], ["Tl", "4i", 0.3333, 0, 0.1662], ["In", "2c", 0, 0, 0.5], ["Cl", "4i", 0.1654, 0, 0.5861], ["Cl", "4i", 0.1675, 0, 0.0818], ["Cl", "4i", 0.499, 0, 0.2533]], "relaxed_in": "r²SCAN+rVV10", "starting_structure": "a calculated one from the Alexandria database"}, "ground_state": {"method": "r²SCAN+rVV10", "program": "our DFT code", "energy_above_hull_meV_per_atom": 53, "magnetic_order": "none"}, "run_times": {"this_property": ["Our DFT code, r²SCAN+rVV10 single point with Bader charges (12 atoms, 96 k-points): 16 s on 16 vCPUs (Intel Xeon)."]}}